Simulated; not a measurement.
{"formula": "CaPd7Au4", "space_group": "P-1", "property": "Mössbauer parameters", "of": {"nucleus": "197Au"}, "method": {"name": "r²SCAN", "program": "dft", "known_error": "Those of linear gold(I) were 11 to 38% too small, and those of square-planar gold(III) up to 1.9 mm/s off, most of all where the measured one is near zero."}, "notes": ["Spin–orbit coupling is left out, which can move the gradients at and beside Au. In our tests it moved some heavy elements' by next to nothing, and Bi's in Bi₂Se₃ by over half."], "caution": "Some of these results are doubtful; see the notes after them.", "values": {"sites": {"Au1": {"isomer_shift_mm_per_s": null, "quadrupole_splitting_mm_per_s": 0.08}, "Au2": {"isomer_shift_mm_per_s": null, "quadrupole_splitting_mm_per_s": 0.88, "Vzz_1e21_V_per_m2": 8.24, "asymmetry": 0.19, "Vzz_axis": "along its bonds to Ca and Pd"}}}, "structure": {"cell": {"a": 4.933, "b": 5.69, "c": 7.588, "alpha": 78.22, "beta": 71.26, "gamma": 89.8}, "sites": [["Ca", "1a", 0, 0, 0], ["Pd", "1c", 0, 0.5, 0], ["Pd", "2i", 0.1729, 0.9179, 0.3339], ["Pd", "2i", 0.3339, 0.333, 0.666], ["Pd", "2i", 0.4988, 0.2544, 0.9999], ["Au", "2i", 0.1654, 0.4226, 0.3286], ["Au", "2i", 0.338, 0.8292, 0.6651]], "relaxed_in": "r²SCAN", "starting_structure": "a calculated one from the Alexandria database"}, "ground_state": {"method": "r²SCAN", "program": "dft", "energy_above_hull_meV_per_atom": 21, "magnetic_order": "none"}, "notes_on_the_results": {"notes": ["The parameters are for atoms at rest. Velocities are for the γ ray of 77.3 keV. The splitting has the sign of eQVzz, for the ground level's tabulated quadrupole moment Q of +547 mb (Stone, IAEA, INDC(NDS)-0833, 2021). A site's number counts its element's sites in the structure's order.", "At Au1 the isomer shift comes out as +0.60 mm/s.", "At Au1, a coarser mesh of k-points changes the quadrupole splitting by 0.04 mm/s.", "So its gradient, in 10²¹ V/m², isn't given as a value: Vzz = +0.71 at 49° to its shortest bond (to Pd) and η = 0.73.", "At Au2 the isomer shift comes out as +1.04 mm/s.", "By Löwdin's projections in the DFT code, Au1's d orbitals hold 9.72 electrons, and dxy + dx²−y² − (dxz + dyz)/2 − dz² is +0.01, with z along the axis of Vzz; Au2's d orbitals hold 9.73 electrons, and dxy + dx²−y² − (dxz + dyz)/2 − dz² is +0.01, with z along the axis of Vzz. These counts move charge from anions to cations, so they compare only between sites with like neighbours, and to about 0.03 electron. A positive imbalance makes Vzz more positive, but uneven p orbitals, which aren't counted, often outweigh it.", "The isomer shift is against a source in Pt, from the density at the nucleus by a straight line that is fitted to the measured shifts of 12 sites. It misses those by nearly a fifth of their range, so the shift isn't given as a value."]}, "run_times": {"this_property": ["r²SCAN single point with electric field gradients (12 atoms, 1,056 k-points): 2.0 min on 16 vCPUs (Intel Xeon).", "r²SCAN single point with electric field gradients on a coarser k-mesh as a check (12 atoms, 480 k-points): 30 s on 16 vCPUs (Intel Xeon).", "r²SCAN single point (12 atoms, 480 k-points): 49 s on 16 vCPUs (AMD EPYC).", "Together these used 54 vCPU-minutes."]}}